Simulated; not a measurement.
{"material": "amorphous Co₈₅Hf₁₅", "nominal_atomic_percent": {"Co": 85.0, "Hf": 15.0}, "how_its_cells_were_made": "The learned potential PET-OMat-S 1.0 cooled 4 melts of about 100 atoms (starting temperature 1900 to 2000 K) at 15 to 16 K/ps, with its pressure corrected to DFT's, to 45% of their starting temperature, and then to 300 K in a few ps. VASP, in r²SCAN at one k-point, with collinear spin from a ferromagnetic start, then relaxed each glass's atoms and volume at 0 K. So fast a quench leaves more disorder than a real glass has, and the composition may really crystallise or unmix.", "cell": "Number 3 of 4. One cell's values scatter about the glass's.", "atoms_in_the_cell": {"Co": 84, "Hf": 15}, "structure": {"method": "A learned potential's quench, relaxed in r²SCAN by VASP.", "cubic_cell_side_angstrom": 10.694, "positions_angstrom": {"Co": [[4.87, 7.09, 6.95], [6.27, 10.57, 3.97], [7.27, 6.37, 2.32], [6.62, 9.9, 1.4], [7.72, 1.4, 10.5], [0.65, 4.15, 3.75], [4.81, 5.03, 10.42], [0.88, 7.03, 9.7], [6.94, 8.9, 9.82], [6.96, 8.3, 5.64], [8.66, 9.01, 7.1], [4.46, 10.05, 2.48], [0.4, 10.16, 7.19], [8.18, 2.81, 5.88], [9.45, 5.27, 2.89], [2.66, 2.63, 4.67], [4.6, 1.24, 5.3], [2.01, 8.91, 0.1], [6.91, 0.24, 6.34], [5.6, 1.22, 0.8], [0.19, 9.46, 9.32], [8.78, 0.7, 4.4], [8.31, 10.49, 8.69], [0.46, 0.21, 4.9], [3.23, 6.89, 10.54], [4.53, 3.17, 1.17], [0.38, 4.66, 9.9], [5.06, 7.31, 9.2], [8.85, 3.75, 10.03], [4.94, 3.74, 4.14], [5.57, 7.65, 0.76], [1.53, 4.17, 6.08], [6.38, 3.26, 9.68], [1.56, 3.24, 8.6], [5.56, 5.07, 8.22], [10.47, 2.55, 5.24], [0.22, 7.86, 7.4], [1.71, 8.9, 5.5], [9.41, 4.71, 5.33], [4.34, 0.33, 7.62], [9.1, 8.03, 9.47], [7.25, 4.53, 3.76], [2.09, 0.4, 9.21], [5.83, 9.21, 7.74], [9.03, 6.7, 6.61], [10.48, 8.4, 0.74], [9.03, 2.93, 3.41], [9.74, 9.0, 5.03], [2.76, 5.15, 4.17], [0.98, 1.77, 6.92], [0.63, 0.08, 0.63], [8.02, 2.12, 8.22], [9.99, 3.54, 7.5], [6.67, 2.16, 4.25], [9.68, 10.2, 2.53], [2.96, 0.76, 1.25], [4.45, 1.69, 2.99], [6.14, 0.73, 8.97], [8.32, 6.81, 4.37], [7.18, 7.19, 7.96], [5.75, 8.11, 3.11], [0.54, 5.59, 7.47], [2.57, 4.47, 0.17], [3.54, 8.15, 1.73], [2.95, 7.44, 3.76], [1.49, 2.36, 0.31], [7.86, 4.46, 7.91], [2.62, 3.57, 2.37], [4.91, 6.49, 4.61], [9.77, 7.62, 2.71], [9.31, 0.84, 6.67], [4.04, 4.63, 6.13], [7.72, 0.97, 2.33], [2.72, 6.76, 6.08], [3.2, 2.53, 7.01], [8.1, 8.16, 1.09], [9.0, 10.19, 0.22], [10.59, 3.86, 1.35], [7.9, 9.0, 3.45], [9.56, 1.78, 1.16], [9.43, 5.88, 8.81], [2.8, 0.3, 3.98], [9.59, 6.09, 0.64], [2.52, 0.28, 6.3]], "Hf": [[1.36, 9.25, 2.83], [1.36, 6.18, 1.76], [4.43, 9.87, 10.27], [5.8, 2.68, 7.03], [7.23, 5.97, 10.26], [2.72, 8.67, 8.01], [10.33, 1.54, 9.3], [2.93, 5.41, 8.37], [3.89, 2.33, 9.54], [0.82, 1.66, 2.84], [4.68, 5.6, 2.19], [7.23, 3.49, 1.49], [6.71, 5.47, 5.95], [4.42, 9.22, 5.31], [0.45, 6.65, 4.82]]}}, "density": {"method": "The volume that VASP's r²SCAN gave after the learned potential's quench.", "known_error": "Against 31 measured amorphous metals it was 3% high on average, and its root-mean-square error in a change was 9%.", "g_per_cm3": 10.4}}